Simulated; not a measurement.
{"formula": "Y2ZnS4", "space_group": "Pnma", "property": "self-trapping of a carrier as a small polaron", "of": {"carrier": "electron"}, "method": {"name": "r²SCAN supercell at one k-point, searched from several distortions in PBEsol, with the carrier's self-interaction avoided by taking its energy from an orbital of the distorted, neutral cell and its forces from a run with a twentieth of it", "program": "VASP 6.6.1, with our DFT code for the permittivities", "known_error": "In 34 cases in oxides and halides, of which only three were free holes, it agreed with measurement on whether a carrier traps itself."}, "notes": ["A starting distortion around a single atom was calculated for Y, and for no other element.", "Only a few of the crystal's bonds and sites were distorted, so a trap elsewhere isn't ruled out.", "The remaining notes are on the crystal's structure and ground state.", "The gap in r²SCAN is typically 20 to 30% too narrow, by our tests."], "caution": "The crystal's structure or ground state is in some doubt; see the notes after the results.", "structure": {"cell": {"a": 13.518, "b": 7.892, "c": 6.306}, "sites": [["Y", "4a", 0, 0, 0], ["Y", "4c", 0.2336, 0.25, 0.4947], ["Zn", "4c", 0.4081, 0.25, 0.912], ["S", "4c", 0.0687, 0.25, 0.7414], ["S", "4c", 0.4096, 0.25, 0.2738], ["S", "8d", 0.1679, 0.5158, 0.2463]], "relaxed_in": "r²SCAN", "starting_structure": "a calculated one from the Materials Project"}, "values": {"trapping_energy_eV": 0.0}, "ground_state": {"method": "r²SCAN", "program": "our DFT code", "energy_above_hull_meV_per_atom": 17, "magnetic_order": "none"}, "notes_on_the_results": {"notes": ["The supercell has 56 atoms, and its images lie 10.1 Å apart. In that cell, at one mean-value k-point, away from Γ, VASP relaxed three starting distortions with PBEsol, in which none bound the electron, and then the likeliest of them with r²SCAN. In r²SCAN, at that k-point, the undistorted cell's lowest empty orbital is 80% on Y, 12% on Zn and 8% on S, counting only what lies within spheres about the atoms, which would miss much of it if it is s-like.", "No self-trapped electron was found. From the likeliest starting structure it spread too far to count as localised in both functionals, even when the forces that it exerts on the atoms were artificially increased. So the trapping energy is given as 0. A large polaron, wider than the cell, isn't ruled out.", "The remaining notes are on the crystal's structure and ground state.", "Learned potentials relaxed some other structures of this formula and put them higher, and DFT didn't calculate them, so one may still be lower."]}, "run_times": {"this_property": ["Our DFT code, r²SCAN single point (28 atoms, 18 k-points): 12 s on 4 vCPUs (AMD EPYC 9R45).", "Our DFT code, r²SCAN DFPT Γ-point phonons, permittivity and Born charges with their ground state (28 atoms, 24 k-points, further k-points of its own for the field's response): 6.5 min on 16 vCPUs (AMD EPYC).", "pydefect, finite-size charge corrections, 4 runs: 2 s each on 4 vCPUs (Intel Xeon), summing to 8 s."]}}